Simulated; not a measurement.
{"material": "amorphous Sb₂₂Te₆₅Se₁₃", "nominal_atomic_percent": {"Sb": 22.0, "Se": 13.0, "Te": 65.0}, "how_its_cells_were_made": "A learned potential (a NEP) cooled 6 melts of about 100 atoms (starting temperature 1200 K) at 0.7 to 2.1 K/ps, under 0.3 GPa, and another, PET-MAD, annealed them. VASP, in r²SCAN+rVV10 without spin, then relaxed each glass's atoms and volume at 0 K. The melts were cooled under a load, which was chosen to bring six trial glasses near their measured densities. So fast a quench leaves more disorder than a real glass has, and the composition may really crystallise or unmix.", "cell": "Number 5 of 6. One cell's values scatter about the glass's.", "atoms_in_the_cell": {"Sb": 22, "Se": 13, "Te": 65}, "structure": {"method": "A learned potential's quench, last relaxed in r²SCAN+rVV10 by our DFT code.", "cubic_cell_side_angstrom": 15.222, "positions_angstrom": {"Sb": [[5.46, 6.25, 2.47], [11.4, 9.07, 12.38], [7.32, 9.6, 13.7], [10.89, 13.57, 4.26], [1.1, 10.12, 5.59], [0.06, 1.17, 9.77], [13.56, 11.01, 3.22], [2.56, 7.25, 14.87], [4.03, 9.29, 10.91], [10.27, 10.94, 1.05], [1.61, 13.59, 11.99], [12.29, 11.28, 8.99], [0.55, 3.9, 15.0], [0.55, 12.59, 0.63], [13.82, 0.53, 13.95], [12.0, 7.23, 0.69], [6.92, 14.94, 12.83], [6.37, 2.2, 8.84], [2.8, 0.5, 0.72], [9.33, 3.07, 12.54], [7.33, 5.44, 14.62], [8.75, 11.56, 10.85]], "Se": [[8.04, 5.38, 12.14], [0.14, 13.8, 9.83], [6.89, 2.22, 12.06], [10.88, 7.74, 6.26], [5.81, 4.77, 8.71], [9.04, 3.41, 15.15], [3.02, 13.23, 15.18], [2.6, 11.25, 9.76], [13.88, 11.0, 5.93], [13.4, 3.32, 14.19], [8.72, 11.86, 13.57], [13.16, 1.66, 4.15], [11.31, 12.15, 11.22]], "Te": [[9.93, 13.86, 7.04], [6.4, 10.96, 5.49], [5.75, 10.9, 1.45], [11.68, 4.01, 1.36], [7.0, 4.37, 5.5], [7.52, 3.63, 2.89], [4.7, 9.07, 6.66], [12.17, 3.7, 10.22], [14.91, 8.91, 12.03], [1.69, 9.8, 13.74], [11.79, 13.48, 1.06], [3.23, 4.41, 8.19], [5.09, 7.2, 13.19], [7.6, 13.15, 1.27], [4.93, 14.24, 6.87], [8.73, 8.56, 11.36], [10.63, 1.25, 3.96], [1.94, 4.15, 4.16], [15.15, 6.32, 1.07], [5.77, 12.86, 9.07], [3.68, 8.52, 1.97], [14.33, 12.76, 13.41], [3.74, 4.32, 1.27], [10.91, 10.2, 3.74], [2.03, 1.43, 4.98], [12.88, 10.0, 0.22], [0.51, 9.84, 9.44], [10.21, 5.29, 3.62], [12.58, 6.33, 4.86], [9.16, 2.6, 9.0], [10.14, 6.07, 8.08], [0.08, 4.25, 6.91], [1.48, 13.68, 6.39], [0.69, 7.07, 6.49], [5.45, 11.32, 12.2], [7.34, 9.56, 3.27], [1.21, 5.5, 12.62], [8.07, 13.71, 3.96], [3.76, 5.23, 11.55], [9.11, 7.92, 0.46], [3.96, 0.04, 10.93], [2.21, 7.04, 8.83], [4.17, 5.63, 5.04], [12.68, 1.0, 11.06], [14.64, 4.7, 9.68], [13.94, 3.95, 3.0], [2.1, 12.33, 4.09], [6.3, 1.66, 6.06], [13.96, 1.42, 7.26], [13.88, 13.86, 6.49], [12.33, 8.48, 9.76], [7.95, 14.4, 9.91], [5.23, 3.21, 14.36], [0.03, 0.02, 1.59], [9.76, 11.18, 7.68], [6.11, 0.68, 0.37], [9.9, 3.84, 6.38], [0.11, 8.84, 3.27], [9.76, 15.11, 13.13], [4.02, 0.47, 3.33], [1.19, 1.05, 12.93], [3.09, 0.94, 8.56], [10.16, 0.45, 0.66], [12.21, 6.47, 13.19], [6.12, 8.67, 8.99]]}}, "density": {"method": "The volume that VASP's r²SCAN+rVV10 gave after the learned potential's quench.", "known_error": "It was about 4% under the measured density in 32 chalcogenide glasses and films.", "g_per_cm3": 5.65}, "thermal_conductivity": {"method": "Calculated by the harmonic theory of Allen and Feldman, in r²SCAN+rVV10 without spin, by our plane-wave PAW DFT code. That relaxed the cell's atoms again at its volume, to 0.003 eV/Å, and found its force constants by perturbation theory, at 300 eV and Γ. They were interpolated to 4×4×4 wavevectors, with the long-ranged forces of the Born charges. A mode's diffusivity sums its couplings to the others by the heat flux, and we gave that sum's delta function a Gaussian's standard deviation of 0.26 meV, which is four spacings of the lower half of the modes. The modes have Bose–Einstein statistics, and the structure is frozen at every temperature. Anharmonicity, the long free paths of sound waves, any electrons' heat and a film's interfaces are left out.", "known_error": "It usually reads low, and it failed its check on changes. For about 35 chalcogenide glasses and films at room temperature, it gave a median of about 0.75 of the measured value, and 0.6 to 1.15 for eight in ten. Most bulk selenides read about 0.7, as did Ge₂Sb₂Te₅, the best-measured film, while one laboratory's films and two Te-rich glasses mostly read high. It followed the changes among bulk Ge–Ga–Se glasses, but among like tellurides it did worse than assuming none. Other temperatures are unchecked, and many such glasses soften or crystallise below 600 K.", "cautions": ["Some of these results are doubtful; see the notes after them."], "at_300_k_w_per_m_k": 0.149, "along_x_y_and_z_at_300_k_w_per_m_k": [0.137, 0.15, 0.159], "by_temperature_w_per_m_k": {"100 K": 0.139, "150 K": 0.145, "200 K": 0.147, "250 K": 0.148, "300 K": 0.149, "400 K": 0.149, "500 K": 0.149, "600 K": 0.15}, "notes_on_the_results": {"cautions": ["In this cell, some interpolated modes away from Γ are imaginary, and are left out."]}}, "dielectric_response": {"method": "Perturbation theory in r²SCAN+rVV10 by our DFT code, on one shifted k-point, with the ions' part from the harmonic modes at Γ. One soft mode can dominate that part in a cell.", "known_error": "These weren't checked against measurements, and defect levels in a quenched cell's gap can inflate them. In 99 chalcogenide cells the electronic constant was a median 6% above that of a method in VASP, and the static one 9%. In this cell, the program warned that the k-points may be too few for this response.", "electronic_dielectric_constant": 19.6, "static_dielectric_constant": 48.8, "mean_born_charges_e": {"Sb": 3.73, "Se": -2.45, "Te": -0.77}}, "notes_on_the_results": {"remarks": ["1 of the 6 melts showed Bragg peaks at first, and ended amorphous only when cooled again, faster."]}, "run_times": ["r²SCAN+rVV10 relaxation, perturbation theory with a field and Allen–Feldman sums in our DFT code (100 atoms): 3,711 s on 16 vCPUs (AMD EPYC)."]}